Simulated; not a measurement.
{"formula": "BiNbO4", "space_group": "Pnna", "property": "the electronic and static permittivities, Born charges and optical vibrations at Γ", "method": {"name": "the dielectric response, starting from the crystal as relaxed in B3LYP", "program": "our DFT code", "run_in": "B3LYP", "by_quantity": ["birefringence: B3LYP, of the electrons alone, at long wavelengths; in size", "refractive index: B3LYP, of the electrons alone, at long wavelengths"], "in_general": "Perturbation theory gives the electronic permittivity and, except in most magnets, the Born charges. Where it can't take the ground state's functional, another stands in. Harmonic vibrations give the ions' part. Against measurements, r²SCAN's electronic permittivity was typically 5% off (HSE06's 2%), at worst 31% high or 66% low, and the top frequency 3%. Across 120 crystals, r²SCAN's static permittivity was typically 4% off below 20, and 21% above. Our DFT code gives the electrons' response and force constants. A repeat uses VASP. Our own scripts take slopes where runs give only forces or Berry phases, impose symmetry and sum rules, find the modes, and apply Gonze and Lee's formulas.", "caveats": ["Our DFT code calculated the response to a field and the vibrations at Γ by perturbation theory in B3LYP, for the relaxed crystal. The force constants come from a coarser k-mesh than usual, and are corrected by the change that r²SCAN shows between the two. The field's k-mesh was a little too coarse. So the response is corrected by two thirds of the change that r²SCAN shows from that mesh to a converged one, since HSE06's electronic permittivity changed by about that share in our tests.", "Those differ slightly, which adds to the error of any difference between the runs, and can by itself fail a check."]}, "values": {"electronic_permittivity": 4.98, "static_permittivity": 40.7, "refractive_index": 2.231, "birefringence": 0.054, "lowest_optical_vibration_at_Γ_in_cm⁻¹": 35, "highest_vibration_at_Γ_without_the_longitudinal_shift_in_cm⁻¹": 886, "highest_vibration_at_Γ_with_the_longitudinal_shift_in_cm⁻¹": 886}, "structure": {"cell": {"a": 5.796, "b": 11.854, "c": 5.084}, "sites": [["Bi", "4c", 0.25, 0, 0.2078], ["Nb", "4d", 0.6489, 0.25, 0.25], ["O", "8e", 0.0824, 0.0982, 0.9092], ["O", "8e", 0.1495, 0.6974, 0.0021]], "relaxed_in": "B3LYP", "starting_structure": "a measured one from the Crystallography Open Database"}, "notes_on_the_results": {"notes": ["Our DFT code calculated the response to a field and the vibrations at Γ by perturbation theory in B3LYP, for the relaxed crystal. The force constants come from a coarser k-mesh than usual, and are corrected by the change that r²SCAN shows between the two. The field's k-mesh was a little too coarse. So the response is corrected by two thirds of the change that r²SCAN shows from that mesh to a converged one, since HSE06's electronic permittivity changed by about that share in our tests. Uncorrected, its mean is 4.86.", "Electronic permittivity ε∞, with the ions held: 4.87 along a, 5.11 along b and 4.95 along c, with a mean of 4.98. Well below the gap and above the vibrations, the mean gives a refractive index of 2.231, and the birefringence is 0.054.", "Born charges in e, as means over directions: Bi +4.32 (principal values +3.73, +4.25 and +4.99), Nb +6.95 (principal values +6.27, +7.00 and +7.59), O1 −2.82 (principal values −4.62, −2.85 and −0.99), O2 −2.82 (principal values −5.29, −1.95 and −1.21).", "Static permittivity, with the ions free and the cell held: 20.0 along a, 79.2 along b and 23.0 along c, with a mean of 40.7. Of the 35.8 that the ions add to the mean, 7.84 comes from the vibration at 39 cm⁻¹ (kinetic energy 80% Bi and 19% O), 7.39 from that at 105 cm⁻¹ (62% O, 27% Bi and 11% Nb) and 5.81 from that at 116 cm⁻¹ (75% O and 21% Bi). The polar vibrations' mean frequency, weighted by what each adds and taken over inverse squares, is 73 cm⁻¹.", "Optical vibrations at Γ, without the longitudinal shift, run from 35 to 886 cm⁻¹, and number 69. The lowest one's kinetic energy is 76% Bi, 13% O and 11% Nb, and the highest one's 96% O. With the field that a long polar wave brings, the polar vibrations reach 795 cm⁻¹ at most, so the highest frequency is still the 886 of one that isn't polar."]}, "run_times": {"this_calculation": ["Our DFT code, B3LYP DFPT Γ-point phonons with their ground state (24 atoms, 18 k-points): 22 min on 32 vCPUs (Intel Xeon).", "Our DFT code, r²SCAN DFPT Γ-point phonons with their ground state, 2 runs (24 atoms): 24 s (18 k-points) and 59 s (24 k-points) on 16 vCPUs.", "Our DFT code, B3LYP single point (24 atoms, 8 k-points): 13 s on 16 vCPUs (AMD EPYC).", "Our DFT code, B3LYP DFPT permittivity and Born charges with their ground state (24 atoms, 8 k-points): 5.3 min on 16 vCPUs (AMD EPYC).", "Our DFT code, r²SCAN DFPT permittivity and Born charges with their ground state (24 atoms, 8 k-points): 50 s on 16 vCPUs (AMD EPYC).", "Our DFT code, r²SCAN DFPT permittivity and Born charges with their ground state (24 atoms, 24 k-points, 24-point k-mesh for the density and further k-points of its own for the field's response): 29 s on 16 vCPUs (AMD EPYC).", "Together these used 14 vCPU-hours."]}}